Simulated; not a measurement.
{"formula": "La2NiAs2", "space_group": "P6_3/mmc", "property": "plasma frequency and Fermi velocity", "method": {"name": "r²SCAN", "program": "The DFT code and BoltzTraP2 26.3.1", "known_error": "In our tests on 28 metals, its plasma frequencies missed the measured ones by 13% in the median and were mostly too high, most of all in the magnets Fe and FeSn, at 1.7 and 2.6 times the measured."}, "notes": ["BoltzTraP2 interpolated the bands from 1232 irreducible k-points. The sums over the Fermi surface are at 300 K, without spin–orbit coupling. The plasma frequency is Drude's, unscreened. All electrons are taken to have one mean free path λ, which isn't calculated. Correlations that make electrons heavier are left out."], "caution": "Some of these results are doubtful; see the notes after them.", "values": {"plasma_frequency_eV": 1.33, "rms_fermi_velocity_1e5_m_per_s": 2.94, "resistivity_times_mean_free_path_1e-16_ohm_m2": 84.9, "lowest_plasma_frequency_eV": 1.06, "highest_plasma_frequency_eV": 1.45, "resistivity_times_mean_free_path_along_best_axis_1e-16_ohm_m2": 73.3, "resistivity_times_mean_free_path_along_worst_axis_1e-16_ohm_m2": 124}, "structure": {"cell": {"a": 4.25, "c": 15.379}, "sites": [["La", "4f", "1/3", "2/3", 0.6191], ["Ni", "2b", 0, 0, 0.25], ["As", "2a", 0, 0, 0], ["As", "2c", "1/3", "2/3", 0.25]], "relaxed_in": "r²SCAN", "starting_structure": "a calculated one from the Alexandria database"}, "ground_state": {"method": "r²SCAN", "program": "dft", "energy_above_hull_meV_per_atom": 49, "magnetic_order": "none"}, "notes_on_the_results": {"notes": ["The plasma frequency is 1.45 eV in the ab plane and 1.06 along c, with a root mean square of 1.33. On their own k-mesh, these sums have 0.19 states per eV and atom at the Fermi level.", "The resistivity times λ is 73.3 × 10⁻¹⁶ Ω m² in the ab plane and 124 along c, with a harmonic mean of 84.9.", "In this method it has few carriers, whose number rests on a slight overlap of the bands, so these figures are only rough."]}, "run_times": {"this_property": ["r²SCAN single point with band energies (10 atoms, 243 k-points, bands at 32 k-points): 20 s on 4 vCPUs (AMD EPYC).", "r²SCAN single point with band energies, 8 runs (10 atoms, 243 k-points): from 10 s (bands at 90 k-points) to 44 s (bands at 1,232 k-points) on 16 vCPUs (AMD EPYC), summing to 3.6 min.", "BoltzTraP2, band interpolation and Boltzmann transport, 5 runs (10 atoms, 6 bands): from 2 s (32 irreducible k-points) to 14 s (1,232 irreducible k-points) on 4 vCPUs (AMD EPYC), summing to 27 s.", "Together these used 61 vCPU-minutes."]}}